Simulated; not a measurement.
{"step": "CCCCHO* → CCCCO* + H*", "face": "Mo(110)", "about": "Part of a network of reactions for the thermal atomic layer deposition of Mo on itself. The slab was cut from the crystal at rev-vdW-DF2's lattice (a = 3.149 Å), and is 6.7 Å thick, with its lowest 50% of atoms held. In rev-vdW-DF2's tests of this slab with Cl, CO and an adatom, a finer k-mesh than the energies' moved an energy of adsorption by up to 0.03 eV (1.5%), a wider cell (where the site was the same) by 0.02 eV (0.8%), and more held layers by 0.02 eV (0.9%), where the percentages are of those energies' mean size. ", "method": "Plane-wave PAW DFT in our DFT code. rev-vdW-DF2 made the structures and vibrations, from starts that learned potentials proposed, and r²SCAN+rVV10, optB88-vdW and RPBE are single points on those structures. optB88-vdW is close kin to rev-vdW-DF2, so their agreement shows little, and RPBE has no dispersion, so it binds large fragments too weakly. A star marks what is adsorbed. Each fragment is alone in its cell on a clean face, where a film that grows is crowded and rough. Energies are electronic, with no zero-point energy unless they say so. The slab is Mo64, with its lowest 32 atoms held, in a cell of 1.12 nm² by 22.5 Å, with a dipole correction. Its k-mesh is 2×2 shifted for structures and 3×3 for energies, which are extrapolated from a Gaussian smearing of 0.2 eV. Each energy had a search for lower electronic states. rev-vdW-DF2's also tested for a magnet, and the other methods have spin only where it found one. Wavenumbers are with the slab held still, so by the reduced mass the stretch of a bond to one of its atoms is too low, by up to about half where that atom is much the lighter. Reactants and products are each at their lowest found, and apart, from runs that aren't among those timed here. Atoms count as bonded within 1.22 times the sum of their covalent radii plus 0.1 Å, and hollows of different stacking aren't told apart.", "search": "The learned potential PET-MAD began 18 scans and 40 guesses with the bonds half made, and refined the lowest, which it also tried at 24 other places. Another learned potential climbed from 32 copies of the lowest tops. DFT tried 2 of the lowest paths, and a lower one may exist. Moves between sites and conformers are taken to be faster than the step. One calculator jumped between all these structures, which is the likely cause of any warning on its trajectory's energy.", "known_errors": ["Against 15 barriers of small molecules on Ru, Rh, Ir and NiAl, derived from measurements (three are those of functionals that match molecular beams, one of them RPBE), the mean absolute error was 0.41 eV (46% of the mean size) in rev-vdW-DF2, 0.50 (55%) in r²SCAN+rVV10, 0.35 (39%) in optB88-vdW and 0.16 (18%) in RPBE. On average rev-vdW-DF2 put the 7 from the gas 0.56 eV (77%) too low, the 5 splittings on the surface 0.29 eV (31%) too low and the 3 recombinations 0.28 eV (22%) too high. In rev-vdW-DF2, 29 differences between them of over 0.2 eV (0.87 on average) were 58% off, and 86% had the right sign. So rev-vdW-DF2 missed our pass mark (0.2 eV and 25%, with differences under 50% off and 85% right in sign). RPBE met it. Trends between faces are barely tested. No measured case had a halogen, a precursor or a large ligand, or was on Mo or a silicide.", "A random 162 steps were searched again on PET-MAD alone, about three times as hard and from another seed. In rev-vdW-DF2 its top was over 0.1 eV lower (about 14% of a typical barrier) in 24, and that much higher in 11. Only 10 of the lower ones were converged saddles that lead to the products, and those were at most 0.5 eV lower.", "As a test of the program alone, VASP made r²SCAN+rVV10 single points on the same structures for 1099 steps of smaller fragments without spin. Its barriers differed from our DFT code's by a mean 0.004 eV (0.6% of their mean size), and by at most 0.03."], "outcome": "The top is a saddle that was converged on DFT's forces, with a negative curvature along its mode. DFT relaxations from its two sides gave the structures before and after it. Those could stop at 0.05 eV/Å, so either may be a shelf and no true minimum.", "top_above_the_reactants_eV": {"rev-vdW-DF2": 1.24, "r²SCAN+rVV10": 1.3, "optB88-vdW": 1.3, "RPBE": 1.17, "range": "0.13 eV, 10% of their mean size (0.06 eV without RPBE)"}, "reaction_energy_eV": {"rev-vdW-DF2": 0.35, "r²SCAN+rVV10": 0.36, "optB88-vdW": 0.4, "RPBE": 0.28, "range": "0.12 eV, 35% of their mean size (0.05 eV without RPBE)", "signs": "agree"}, "rates": {"about": "By transition-state theory, at kT/h over the highest in free energy of the top and the two sides, with no tunnelling, diffusion or count of equivalent paths. Where two fragments meet, a constant is per site, and is to be multiplied by both coverages. The adsorbate's atoms vibrate harmonically on a rigid slab, with imaginary modes and those under 50 cm⁻¹ raised to that, which understates the entropy of what is loosely bound.", "°C": [200, 300, 400], "forward": {"rev-vdW-DF2_zero_point_change_to_the_top_eV": -0.18, "rev-vdW-DF2_prefactor_over_the_top_at_300_°C_per_s": "1.8e+13", "log10_rate_constant_per_s": {"rev-vdW-DF2": [1.9, 4.0, 5.4], "r²SCAN+rVV10": [1.2, 3.4, 4.9], "optB88-vdW": [1.2, 3.4, 4.9], "RPBE": [2.6, 4.6, 5.9], "range": [1.4, 1.2, 1.0], "range_without_RPBE": [0.7, 0.6, 0.5]}}, "backward": {"rev-vdW-DF2_zero_point_change_to_the_top_eV": -0.01, "rev-vdW-DF2_prefactor_over_the_top_at_300_°C_per_s": "7.5e+12", "log10_rate_constant_per_s": {"rev-vdW-DF2": [3.5, 5.2, 6.3], "r²SCAN+rVV10": [2.9, 4.7, 5.9], "optB88-vdW": [3.4, 5.1, 6.3], "RPBE": [3.4, 5.1, 6.3], "range": [0.6, 0.5, 0.4], "range_without_RPBE": [0.6, 0.5, 0.4]}}}, "in_rev-vdW-DF2": {"apart": {"CCCCHO*": "C to 3 Mo (×2); C to 2 Mo (×2); O to 2 Mo", "CCCCO*": "C to 3 Mo (×4); O to 1 Mo", "H*": "H to 3 Mo"}, "along_the_path": {"before": {"eV_against_the_top_on_the_structures_mesh": -0.75, "parting_C4–H5_Å": 1.1, "bonded": "C to 3 Mo (×4); O to 2 Mo"}, "top": {"eV_against_the_top_on_the_structures_mesh": 0.0, "parting_C4–H5_Å": 1.48, "bonded": "C to 3 Mo (×4); H to 1 Mo; O to 1 Mo"}, "after": {"eV_against_the_top_on_the_structures_mesh": -0.92, "parting_C4–H5_Å": 3.06, "bonded": "C to 3 Mo (×4); H to 3 Mo; O to 1 Mo"}}, "at_the_top": {"bonds_to_the_slab_Å": {"C1–Mo(s)": [2.05, 2.16, 2.21], "C2–Mo(s)": [2.25, 2.3, 2.43], "C3–Mo(s)": [2.27, 2.27, 2.56], "C4–Mo(s)": [2.16, 2.36, 2.57], "H5–Mo(s)": [1.81], "O6–Mo(s)": [2.12]}, "own_bonds_Å": {"C1–C2": 1.39, "C2–C3": 1.4, "C3–C4": 1.41, "C4–O6": 1.31}, "bader_charge_e": -2.3, "bader_charges_e": {"C1": -0.72, "C2": -0.39, "C3": -0.43, "C4": 0.42, "H5": -0.13, "O6": -1.05}, "work_function_eV": {"clean": 4.84, "with_it": 5.03}, "d_band_centre_of_the_bonded_atoms_when_clean_eV": -0.21, "largest_move_of_a_slab_atom_Å": 0.23, "wavenumbers_cm-1": "825i 172 236 259 292 329 359 402 484 502 529 585 713 782 1123 1291 1468 1650", "structure_Å": "C1 0.00 0.00 1.37; C2 0.98 -0.95 1.61; C3 1.03 -2.35 1.66; C4 1.78 -3.55 1.69; H5 0.97 -4.79 1.76; O6 2.92 -3.90 2.20; Mo(s) -1.33 0.94 0.12; Mo(s) -0.47 -1.72 0.08; Mo(s) 1.48 0.86 0.06; Mo(s) 2.45 -1.72 0.01; Mo(s) 0.54 -4.29 0.07; Mo(s) 3.42 -4.33 0.18"}}, "run_times": ["a search for a fragment's poses with the learned potential PET-MAD (70 atoms): 436 s on 16 vCPUs (AMD EPYC).", "a search for a step's saddles with the learned potential PET-MAD (70 atoms): 738 s on 16 vCPUs (AMD EPYC).", "rev-vdW-DF2 search for a saddle and its ends in our DFT code, with the learned potential PET-MAD choosing the steps (70 atoms): 904 s on 16 vCPUs (AMD EPYC).", "rev-vdW-DF2 relaxation of a slab in our DFT code (64 atoms): 29 s on 16 vCPUs (AMD EPYC).", "rev-vdW-DF2 single point on a slab in our DFT code, with a search for lower electronic states, 3 runs (64 to 70 atoms): 19 to 389 s each on 16 vCPUs (AMD EPYC).", "r²SCAN+rVV10 single point on a slab in our DFT code, with a search for lower electronic states, 2 runs (64 to 70 atoms): 123 to 144 s each on 16 vCPUs (AMD EPYC).", "optB88-vdW single point on a slab in our DFT code, with a search for lower electronic states, 2 runs (64 to 70 atoms): 37 to 78 s each on 16 vCPUs (AMD EPYC).", "RPBE single point on a slab in our DFT code, with a search for lower electronic states, 2 runs (64 to 70 atoms): 32 to 68 s each on 16 vCPUs (AMD EPYC).", "searches for saddles and their ends with a learned potential, and not DFT (70 atoms): 6 s on one shared H100.", "rev-vdW-DF2 force constants of an adsorbate by finite differences in our DFT code (70 atoms): 687 s on 16 vCPUs (AMD EPYC)."]}